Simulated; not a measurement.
{"material": "amorphous Ge₀.₈Sc₀.₂O₁.₉ on GaN", "family": "amorphous insulators on GaN and silicon carbide", "design": {"channel": "GaN", "host": "Ge", "guest": "Sc", "share": 0.2, "nitrogen": 0}, "what": "one periodic stack of amorphous Ge₀.₈Sc₀.₂O₁.₉ and GaN(0001), with two interfaces", "formula": "Ga120Sc8Ge32H18N120O85", "method": "Quenched from the melt with the learned potential PET-MAD, and partly relaxed in r²SCAN with the channel's inner planes held. The barriers use this stack's line-up, HSE06 edges for the channel, and dielectric-dependent PBE0 edges for the vibrating glass. The channel is two mirrored halves, whose backs are capped with hydrogen and face each other across a gap.", "check_against_measurements": {"summary": "Barriers for holes were compared with 18 photoemission values from three groups, mostly of simple oxides on GaN. A change of insulator within one group's values was 0.63 eV off, against 1.03 eV for predicting no change, but among the metal oxides alone it was hardly better than predicting no change. Barriers for electrons failed the same check (1.6 eV off, no better than no change), and oxynitrides, the interface's own dipole and the other properties are unchecked.", "properties": {"barrier for holes": {"bar": "missed, with an error in a change of 0.63 eV, where 0.5 was allowed and predicting no change gives 1.03", "least_change_taken_as_resolved": "0.65 eV"}}, "failed": {"barrier for electrons": "an error in a change of 1.63 eV, against a bar of 0.50 and 1.60 for predicting no change"}}, "known_limit": "Against 12 measured cases on GaN and SiC, ten of this method's conduction edges were within about 0.8 eV, as often high as low. MgO's was about 3 eV too low, and that of an oxide of Al and Ti 1.5 eV too high. So a change in the barrier for electrons between insulators was no better than predicting none.", "caveats": ["By our own rule, a cell is partly crystallised if its cations' strongest Bragg peak is over half a perfect crystal's. Glassy ones have 0.15 to 0.4 of it, and some lie between.", "The hybrid's gaps of these glasses can miss those of real films by about 2 eV either way. Silica's is 9.9 eV against a measured 8.9 (Afanas'ev and Stesmans, 2000), and MgO's barriers on GaN are 2.3 eV for holes and 0.1 for electrons, against a measured 1.2 and 2.8 (Supardan and colleagues, 2019)."], "quench_ps": 13.8, "partly_crystallised": false, "strongest_bragg_peak_of_the_cations": 0.168, "barriers_ev": {"electrons": 1.157, "holes": 1.969}, "r2scan_gap_at_one_k_point_ev": 2.126, "largest_force_left_ev_angstrom": 0.071, "structure_from_learned_potential": {"lattice_angstrom": [[9.567, 5.524, 0.0], [-9.567, 5.524, 0.0], [0.0, 0.0, 48.09]], "sites_fractional": [["Ga", 0.0017, 0.4964, 0.5835], ["Ga", 0.1625, 0.8274, 0.5848], ["Ga", 0.9999, 0.9946, 0.5847], ["Ga", 0.1645, 0.3277, 0.5843], ["Ga", 0.3369, 0.6669, 0.5823], ["Ga", 0.3297, 0.1651, 0.5843], ["Ga", 0.4996, 0.4999, 0.5809], ["Ga", 0.6707, 0.8357, 0.5813], ["Ga", 0.5025, 0.0038, 0.5849], ["Ga", 0.6657, 0.332, 0.5815], ["Ga", 0.8319, 0.6655, 0.5829], ["Ga", 0.8358, 0.1643, 0.5841], ["N", 0.1687, 0.6652, 0.5704], ["N", 0.3311, 0.9971, 0.572], ["N", 0.1649, 0.1623, 0.57], ["N", 0.3315, 0.4963, 0.5698], ["N", 0.5021, 0.8384, 0.57], ["N", 0.4982, 0.3315, 0.5698], ["N", 0.6664, 0.665, 0.5686], ["N", 0.8375, 0.0002, 0.5697], ["N", 0.6694, 0.1674, 0.5703], ["N", 0.8338, 0.4976, 0.5703], ["N", 0.999, 0.827, 0.5697], ["N", 0.0008, 0.3309, 0.5702], ["Ga", 0.1668, 0.6669, 0.5298], ["Ga", 0.3327, 0.9993, 0.5305], ["Ga", 0.1662, 0.1659, 0.5299], ["Ga", 0.3323, 0.499, 0.5293], ["Ga", 0.5002, 0.8345, 0.5295], ["Ga", 0.4992, 0.3326, 0.5292], ["Ga", 0.6672, 0.6666, 0.5287], ["Ga", 0.8349, 0.0006, 0.5295], ["Ga", 0.6673, 0.1662, 0.5296], ["Ga", 0.8339, 0.5001, 0.5296], ["Ga", 0.0002, 0.8329, 0.5296], ["Ga", 0.0003, 0.3329, 0.5299], ["N", 0.0, 0.5, 0.5161], ["N", 0.1667, 0.8333, 0.5161], ["N", 0.0, 0.0, 0.5161], ["N", 0.1667, 0.3333, 0.5161], ["N", 0.3333, 0.6667, 0.5161], ["N", 0.3333, 0.1667, 0.5161], ["N", 0.5, 0.5, 0.5161], ["N", 0.6667, 0.8333, 0.5161], ["N", 0.5, 0.0, 0.5161], ["N", 0.6667, 0.3333, 0.5161], ["N", 0.8333, 0.6667, 0.5161], ["N", 0.8333, 0.1667, 0.5161], ["Ga", 0.0, 0.5, 0.4754], ["Ga", 0.1667, 0.8333, 0.4754], ["Ga", 0.0, 0.0, 0.4754], ["Ga", 0.1667, 0.3333, 0.4754], ["Ga", 0.3333, 0.6667, 0.4754], ["Ga", 0.3333, 0.1667, 0.4754], ["Ga", 0.5, 0.5, 0.4754], ["Ga", 0.6667, 0.8333, 0.4754], ["Ga", 0.5, 0.0, 0.4754], ["Ga", 0.6667, 0.3333, 0.4754], ["Ga", 0.8333, 0.6667, 0.4754], ["Ga", 0.8333, 0.1667, 0.4754], ["N", 0.1667, 0.6667, 0.4621], ["N", 0.3333, 1.0, 0.4621], ["N", 0.1667, 0.1667, 0.4621], ["N", 0.3333, 0.5, 0.4621], ["N", 0.5, 0.8333, 0.4621], ["N", 0.5, 0.3333, 0.4621], ["N", 0.6667, 0.6667, 0.4621], ["N", 0.8333, 1.0, 0.4621], ["N", 0.6667, 0.1667, 0.4621], ["N", 0.8333, 0.5, 0.4621], ["N", 0.0, 0.8333, 0.4621], ["N", 1.0, 0.3333, 0.4621], ["Ga", 0.1667, 0.6667, 0.4214], ["Ga", 0.3333, 1.0, 0.4214], ["Ga", 0.1667, 0.1667, 0.4214], ["Ga", 0.3333, 0.5, 0.4214], ["Ga", 0.5, 0.8333, 0.4214], ["Ga", 0.5, 0.3333, 0.4214], ["Ga", 0.6667, 0.6667, 0.4214], ["Ga", 0.8333, 1.0, 0.4214], ["Ga", 0.6667, 0.1667, 0.4214], ["Ga", 0.8333, 0.5, 0.4214], ["Ga", 0.0, 0.8333, 0.4214], ["Ga", 1.0, 0.3333, 0.4214], ["N", 0.0, 0.5, 0.4081], ["N", 0.1667, 0.8333, 0.4081], ["N", 0.0, 0.0, 0.4081], ["N", 0.1667, 0.3333, 0.4081], ["N", 0.3333, 0.6667, 0.4081], ["N", 0.3333, 0.1667, 0.4081], ["N", 0.5, 0.5, 0.4081], ["N", 0.6667, 0.8333, 0.4081], ["N", 0.5, 0.0, 0.4081], ["N", 0.6667, 0.3333, 0.4081], ["N", 0.8333, 0.6667, 0.4081], ["N", 0.8333, 0.1667, 0.4081], ["Ga", 0.0, 0.5, 0.3674], ["Ga", 0.1667, 0.8333, 0.3674], ["Ga", 0.0, 0.0, 0.3674], ["Ga", 0.1667, 0.3333, 0.3674], ["Ga", 0.3333, 0.6667, 0.3674], ["Ga", 0.3333, 0.1667, 0.3674], ["Ga", 0.5, 0.5, 0.3674], ["Ga", 0.6667, 0.8333, 0.3674], ["Ga", 0.5, 0.0, 0.3674], ["Ga", 0.6667, 0.3333, 0.3674], ["Ga", 0.8333, 0.6667, 0.3674], ["Ga", 0.8333, 0.1667, 0.3674], ["N", 0.1667, 0.6667, 0.3541], ["N", 0.3333, 1.0, 0.3541], ["N", 0.1667, 0.1667, 0.3541], ["N", 0.3333, 0.5, 0.3541], ["N", 0.5, 0.8333, 0.3541], ["N", 0.5, 0.3333, 0.3541], ["N", 0.6667, 0.6667, 0.3541], ["N", 0.8333, 1.0, 0.3541], ["N", 0.6667, 0.1667, 0.3541], ["N", 0.8333, 0.5, 0.3541], ["N", 0.0, 0.8333, 0.3541], ["N", 1.0, 0.3333, 0.3541], ["H", 0.3333, 1.0, 0.3329], ["H", 0.1667, 0.1667, 0.3329], ["H", 0.3333, 0.5, 0.3329], ["H", 0.5, 0.8333, 0.3329], ["H", 0.6667, 0.6667, 0.3329], ["H", 0.6667, 0.1667, 0.3329], ["H", 0.8333, 0.5, 0.3329], ["H", 0.0, 0.8333, 0.3329], ["H", 1.0, 0.3333, 0.3329], ["Ga", 0.9952, 0.5022, 0.9983], ["Ga", 0.1676, 0.8299, 0.0003], ["Ga", 0.003, 0.9953, 0.9998], ["Ga", 0.1657, 0.3309, 0.9991], ["Ga", 0.3347, 0.6657, 0.9998], ["Ga", 0.3344, 0.1629, 0.0015], ["Ga", 0.4974, 0.4957, 0.0031], ["Ga", 0.6673, 0.8341, 0.0016], ["Ga", 0.5013, 0.9963, 0.9987], ["Ga", 0.6667, 0.329, 0.0017], ["Ga", 0.8268, 0.6612, 0.0011], ["Ga", 0.8326, 0.1641, 0.9995], ["N", 0.1662, 0.6628, 0.0127], ["N", 0.3363, 0.9972, 0.0134], ["N", 0.1649, 0.1631, 0.0134], ["N", 0.3307, 0.4973, 0.0136], ["N", 0.5005, 0.8322, 0.0139], ["N", 0.5012, 0.3308, 0.0146], ["N", 0.6628, 0.6656, 0.0141], ["N", 0.8377, 0.9986, 0.0132], ["N", 0.6657, 0.1614, 0.0136], ["N", 0.8302, 0.4981, 0.0145], ["N", 0.9973, 0.8272, 0.013], ["N", 0.9995, 0.3347, 0.0115], ["Ga", 0.1664, 0.6657, 0.0534], ["Ga", 0.3345, 0.9996, 0.0538], ["Ga", 0.1662, 0.1664, 0.0539], ["Ga", 0.3323, 0.4999, 0.0541], ["Ga", 0.4998, 0.8335, 0.0541], ["Ga", 0.5005, 0.3327, 0.0547], ["Ga", 0.6665, 0.6669, 0.0546], ["Ga", 0.8344, 0.0003, 0.0539], ["Ga", 0.6662, 0.1652, 0.0539], ["Ga", 0.8335, 0.4997, 0.0543], ["Ga", 0.9999, 0.8328, 0.0539], ["Ga", 0.0001, 0.334, 0.0529], ["N", 0.0, 0.5, 0.0673], ["N", 0.1667, 0.8333, 0.0673], ["N", 0.0, 0.0, 0.0673], ["N", 0.1667, 0.3333, 0.0673], ["N", 0.3333, 0.6667, 0.0673], ["N", 0.3333, 0.1667, 0.0673], ["N", 0.5, 0.5, 0.0673], ["N", 0.6667, 0.8333, 0.0673], ["N", 0.5, 0.0, 0.0673], ["N", 0.6667, 0.3333, 0.0673], ["N", 0.8333, 0.6667, 0.0673], ["N", 0.8333, 0.1667, 0.0673], ["Ga", 0.0, 0.5, 0.108], ["Ga", 0.1667, 0.8333, 0.108], ["Ga", 0.0, 0.0, 0.108], ["Ga", 0.1667, 0.3333, 0.108], ["Ga", 0.3333, 0.6667, 0.108], ["Ga", 0.3333, 0.1667, 0.108], ["Ga", 0.5, 0.5, 0.108], ["Ga", 0.6667, 0.8333, 0.108], ["Ga", 0.5, 0.0, 0.108], ["Ga", 0.6667, 0.3333, 0.108], ["Ga", 0.8333, 0.6667, 0.108], ["Ga", 0.8333, 0.1667, 0.108], ["N", 0.1667, 0.6667, 0.1213], ["N", 0.3333, 1.0, 0.1213], ["N", 0.1667, 0.1667, 0.1213], ["N", 0.3333, 0.5, 0.1213], ["N", 0.5, 0.8333, 0.1213], ["N", 0.5, 0.3333, 0.1213], ["N", 0.6667, 0.6667, 0.1213], ["N", 0.8333, 1.0, 0.1213], ["N", 0.6667, 0.1667, 0.1213], ["N", 0.8333, 0.5, 0.1213], ["N", 0.0, 0.8333, 0.1213], ["N", 1.0, 0.3333, 0.1213], ["Ga", 0.1667, 0.6667, 0.162], ["Ga", 0.3333, 1.0, 0.162], ["Ga", 0.1667, 0.1667, 0.162], ["Ga", 0.3333, 0.5, 0.162], ["Ga", 0.5, 0.8333, 0.162], ["Ga", 0.5, 0.3333, 0.162], ["Ga", 0.6667, 0.6667, 0.162], ["Ga", 0.8333, 1.0, 0.162], ["Ga", 0.6667, 0.1667, 0.162], ["Ga", 0.8333, 0.5, 0.162], ["Ga", 0.0, 0.8333, 0.162], ["Ga", 1.0, 0.3333, 0.162], ["N", 0.0, 0.5, 0.1753], ["N", 0.1667, 0.8333, 0.1753], ["N", 0.0, 0.0, 0.1753], ["N", 0.1667, 0.3333, 0.1753], ["N", 0.3333, 0.6667, 0.1753], ["N", 0.3333, 0.1667, 0.1753], ["N", 0.5, 0.5, 0.1753], ["N", 0.6667, 0.8333, 0.1753], ["N", 0.5, 0.0, 0.1753], ["N", 0.6667, 0.3333, 0.1753], ["N", 0.8333, 0.6667, 0.1753], ["N", 0.8333, 0.1667, 0.1753], ["Ga", 0.0, 0.5, 0.216], ["Ga", 0.1667, 0.8333, 0.216], ["Ga", 0.0, 0.0, 0.216], ["Ga", 0.1667, 0.3333, 0.216], ["Ga", 0.3333, 0.6667, 0.216], ["Ga", 0.3333, 0.1667, 0.216], ["Ga", 0.5, 0.5, 0.216], ["Ga", 0.6667, 0.8333, 0.216], ["Ga", 0.5, 0.0, 0.216], ["Ga", 0.6667, 0.3333, 0.216], ["Ga", 0.8333, 0.6667, 0.216], ["Ga", 0.8333, 0.1667, 0.216], ["N", 0.1667, 0.6667, 0.2293], ["N", 0.3333, 1.0, 0.2293], ["N", 0.1667, 0.1667, 0.2293], ["N", 0.3333, 0.5, 0.2293], ["N", 0.5, 0.8333, 0.2293], ["N", 0.5, 0.3333, 0.2293], ["N", 0.6667, 0.6667, 0.2293], ["N", 0.8333, 1.0, 0.2293], ["N", 0.6667, 0.1667, 0.2293], ["N", 0.8333, 0.5, 0.2293], ["N", 0.0, 0.8333, 0.2293], ["N", 1.0, 0.3333, 0.2293], ["H", 0.3333, 1.0, 0.2505], ["H", 0.1667, 0.1667, 0.2505], ["H", 0.3333, 0.5, 0.2505], ["H", 0.5, 0.8333, 0.2505], ["H", 0.6667, 0.6667, 0.2505], ["H", 0.6667, 0.1667, 0.2505], ["H", 0.8333, 0.5, 0.2505], ["H", 0.0, 0.8333, 0.2505], ["H", 1.0, 0.3333, 0.2505], ["Ge", 0.3292, 0.316, 0.9491], ["Ge", 0.2068, 0.1431, 0.8033], ["O", 0.9267, 0.5303, 0.7843], ["O", 0.2179, 0.6402, 0.6642], ["O", 0.8237, 0.1383, 0.9619], ["O", 0.7316, 0.2434, 0.6632], ["O", 0.5252, 0.1553, 0.8228], ["O", 0.7999, 0.5309, 0.7232], ["O", 0.6693, 0.8395, 0.962], ["O", 0.6825, 0.9632, 0.6653], ["Ge", 0.77, 0.1198, 0.7723], ["Ge", 0.8983, 0.7699, 0.8888], ["O", 0.8836, 0.7988, 0.7503], ["O", 0.5259, 0.9843, 0.9601], ["O", 0.0809, 0.188, 0.8105], ["O", 0.4228, 0.914, 0.7089], ["O", 0.6939, 0.8072, 0.7922], ["O", 0.1833, 0.8522, 0.9631], ["O", 0.6659, 0.6769, 0.7069], ["Ge", 0.8583, 0.8939, 0.7766], ["O", 0.6693, 0.8205, 0.6189], ["Ge", 0.8046, 0.1327, 0.6552], ["O", 0.5329, 0.3666, 0.8617], ["O", 0.9632, 0.1872, 0.8619], ["O", 0.6089, 0.5682, 0.758], ["O", 0.5432, 0.6897, 0.6689], ["Ge", 0.0048, 0.4239, 0.7817], ["O", 0.8106, 0.6403, 0.6213], ["O", 0.0162, 0.7009, 0.8297], ["Sc", 0.6809, 0.1692, 0.934], ["Ge", 0.5059, 0.8195, 0.9466], ["O", 0.3624, 0.6665, 0.6201], ["O", 0.1665, 0.3108, 0.6219], ["O", 0.4461, 0.5452, 0.802], ["O", 0.6915, 0.3204, 0.9638], ["O", 0.9727, 0.5414, 0.962], ["Ge", 0.5174, 0.691, 0.6329], ["O", 0.787, 0.4045, 0.8369], ["O", 0.5208, 0.5256, 0.6216], ["O", 0.3412, 0.1055, 0.7223], ["Ge", 0.8155, 0.4709, 0.9439], ["O", 0.2154, 0.0074, 0.822], ["O", 0.6357, 0.3392, 0.6218], ["O", 0.8526, 0.1574, 0.6213], ["O", 0.1888, 0.8944, 0.6794], ["Sc", 0.8428, 0.9973, 0.9403], ["O", 0.7776, 0.6294, 0.9633], ["O", 0.0917, 0.1383, 0.7211], ["Ge", 0.6965, 0.8408, 0.6878], ["O", 0.533, 0.1828, 0.9118], ["O", 0.5323, 0.6451, 0.867], ["O", 0.1392, 0.7931, 0.6236], ["Ge", 0.6623, 0.5045, 0.636], ["O", 0.3273, 0.097, 0.8707], ["O", 0.4878, 0.4704, 0.9637], ["O", 0.9873, 0.7647, 0.9188], ["O", 0.1893, 0.3291, 0.9611], ["Sc", 0.038, 0.8721, 0.652], ["Ge", 0.528, 0.8992, 0.7345], ["Ge", 0.6303, 0.5877, 0.9411], ["O", 0.0105, 0.4904, 0.6215], ["O", 0.8185, 0.3671, 0.9156], ["Ge", 0.0462, 0.8711, 0.8307], ["O", 0.9793, 0.9152, 0.8018], ["O", 0.1662, 0.4837, 0.7671], ["O", 0.4574, 0.1489, 0.6722], ["Ge", 0.43, 0.2057, 0.8442], ["O", 0.7257, 0.587, 0.813], ["O", 0.233, 0.408, 0.8519], ["Sc", 0.4683, 0.4937, 0.6935], ["O", 0.7567, 0.1295, 0.8092], ["O", 0.9589, 0.6365, 0.665], ["O", 0.5268, 0.0423, 0.6227], ["O", 0.5425, 0.6523, 0.9228], ["O", 0.7903, 0.8293, 0.9055], ["O", 0.0119, 0.9604, 0.6206], ["Ge", 0.8665, 0.5572, 0.8157], ["Ge", 0.3669, 0.155, 0.9054], ["O", 0.2331, 0.1427, 0.7685], ["Ge", 0.0142, 0.0892, 0.6887], ["Ge", 0.1753, 0.5451, 0.6943], ["Ge", 0.7014, 0.2202, 0.8298], ["O", 0.8016, 0.1003, 0.9108], ["O", 0.9464, 0.1946, 0.6788], ["Ge", 0.752, 0.6472, 0.7344], ["O", 0.0077, 0.3872, 0.8176], ["O", 0.3416, 0.1789, 0.9639], ["Ge", 0.077, 0.2986, 0.8363], ["O", 0.2016, 0.0313, 0.9175], ["O", 0.3643, 0.3124, 0.9139], ["Sc", 0.3538, 0.5436, 0.7554], ["O", 0.0062, 0.4619, 0.7034], ["O", 0.8736, 0.2908, 0.7614], ["O", 0.8199, 0.6065, 0.8742], ["O", 0.3629, 0.6829, 0.9621], ["Ge", 0.5671, 0.181, 0.6443], ["O", 0.6038, 0.0426, 0.7579], ["O", 0.71, 0.1892, 0.8655], ["O", 0.6917, 0.9198, 0.8645], ["Ge", 0.6191, 0.626, 0.7924], ["Ge", 0.3456, 0.0064, 0.6943], ["Sc", 0.7121, 0.406, 0.883], ["Ge", 0.7943, 0.0917, 0.8745], ["Ge", 0.0984, 0.9036, 0.9409], ["O", 0.8878, 0.9066, 0.6834], ["Ge", 0.6118, 0.7796, 0.8905], ["O", 0.3579, 0.2759, 0.8208], ["O", 0.679, 0.9132, 0.7192], ["O", 0.4427, 0.7441, 0.7528], ["Sc", 0.4289, 0.4811, 0.8443], ["O", 0.3441, 0.1865, 0.6226], ["O", 0.688, 0.4922, 0.9215], ["Ge", 0.2626, 0.1968, 0.7339], ["O", 0.8782, 0.0502, 0.7652], ["O", 0.3423, 0.37, 0.6672], ["O", 0.9976, 0.9701, 0.9596], ["O", 0.648, 0.4715, 0.6712], ["Ge", 0.0857, 0.6361, 0.6424], ["O", 0.3722, 0.3779, 0.7313], ["O", 0.315, 0.5526, 0.7105], ["O", 0.1401, 0.1006, 0.6649], ["Ge", 0.2486, 0.2444, 0.642], ["O", 0.9952, 0.8977, 0.8634], ["O", 0.5378, 0.8668, 0.9113], ["Sc", 0.8362, 0.4693, 0.6883]]}, "structure_after_r2scan": {"lattice_angstrom": [[9.567, 5.524, 0.0], [-9.567, 5.524, 0.0], [0.0, 0.0, 48.09]], "sites_fractional": [["Ga", 0.0024, 0.4985, 0.5834], ["Ga", 0.1639, 0.8307, 0.5843], ["Ga", 0.9997, 0.996, 0.5848], ["Ga", 0.1655, 0.3301, 0.5846], ["Ga", 0.3375, 0.6687, 0.5824], ["Ga", 0.33, 0.1678, 0.5846], ["Ga", 0.4998, 0.502, 0.5812], ["Ga", 0.6707, 0.8371, 0.5814], ["Ga", 0.5027, 0.0056, 0.5847], ["Ga", 0.6661, 0.3341, 0.5816], ["Ga", 0.8322, 0.6669, 0.5826], ["Ga", 0.836, 0.1658, 0.5839], ["N", 0.1696, 0.6675, 0.5704], ["N", 0.332, 0.0004, 0.5719], ["N", 0.1649, 0.1644, 0.5702], ["N", 0.3322, 0.4984, 0.5699], ["N", 0.5023, 0.8401, 0.57], ["N", 0.4988, 0.3338, 0.5699], ["N", 0.6665, 0.6666, 0.5687], ["N", 0.8374, 0.0016, 0.5697], ["N", 0.6697, 0.1695, 0.5704], ["N", 0.8344, 0.499, 0.5702], ["N", 0.9995, 0.829, 0.5697], ["N", 0.0018, 0.3328, 0.5704], ["Ga", 0.167, 0.6672, 0.5298], ["Ga", 0.3329, 0.9999, 0.5304], ["Ga", 0.1661, 0.1662, 0.53], ["Ga", 0.3324, 0.4992, 0.5294], ["Ga", 0.5003, 0.8348, 0.5295], ["Ga", 0.4992, 0.3329, 0.5292], ["Ga", 0.6671, 0.6668, 0.5287], ["Ga", 0.8349, 0.0007, 0.5295], ["Ga", 0.6674, 0.1666, 0.5296], ["Ga", 0.834, 0.5002, 0.5295], ["Ga", 0.0002, 0.8332, 0.5296], ["Ga", 0.0006, 0.3331, 0.5299], ["N", 0.0, 0.5, 0.5161], ["N", 0.1667, 0.8333, 0.5161], ["N", 0.0, 0.0, 0.5161], ["N", 0.1667, 0.3333, 0.5161], ["N", 0.3333, 0.6667, 0.5161], ["N", 0.3333, 0.1667, 0.5161], ["N", 0.5, 0.5, 0.5161], ["N", 0.6667, 0.8333, 0.5161], ["N", 0.5, 0.0, 0.5161], ["N", 0.6667, 0.3333, 0.5161], ["N", 0.8333, 0.6667, 0.5161], ["N", 0.8333, 0.1667, 0.5161], ["Ga", 0.0, 0.5, 0.4754], ["Ga", 0.1667, 0.8333, 0.4754], ["Ga", 0.0, 0.0, 0.4754], ["Ga", 0.1667, 0.3333, 0.4754], ["Ga", 0.3333, 0.6667, 0.4754], ["Ga", 0.3333, 0.1667, 0.4754], ["Ga", 0.5, 0.5, 0.4754], ["Ga", 0.6667, 0.8333, 0.4754], ["Ga", 0.5, 0.0, 0.4754], ["Ga", 0.6667, 0.3333, 0.4754], ["Ga", 0.8333, 0.6667, 0.4754], ["Ga", 0.8333, 0.1667, 0.4754], ["N", 0.1667, 0.6667, 0.4621], ["N", 0.3333, 1.0, 0.4621], ["N", 0.1667, 0.1667, 0.4621], ["N", 0.3333, 0.5, 0.4621], ["N", 0.5, 0.8333, 0.4621], ["N", 0.5, 0.3333, 0.4621], ["N", 0.6667, 0.6667, 0.4621], ["N", 0.8333, 1.0, 0.4621], ["N", 0.6667, 0.1667, 0.4621], ["N", 0.8333, 0.5, 0.4621], ["N", 0.0, 0.8333, 0.4621], ["N", 1.0, 0.3333, 0.4621], ["Ga", 0.1667, 0.6667, 0.4214], ["Ga", 0.3333, 1.0, 0.4214], ["Ga", 0.1667, 0.1667, 0.4214], ["Ga", 0.3333, 0.5, 0.4214], ["Ga", 0.5, 0.8333, 0.4214], ["Ga", 0.5, 0.3333, 0.4214], ["Ga", 0.6667, 0.6667, 0.4214], ["Ga", 0.8333, 1.0, 0.4214], ["Ga", 0.6667, 0.1667, 0.4214], ["Ga", 0.8333, 0.5, 0.4214], ["Ga", 0.0, 0.8333, 0.4214], ["Ga", 1.0, 0.3333, 0.4214], ["N", 0.0, 0.5, 0.4081], ["N", 0.1667, 0.8333, 0.4081], ["N", 0.0, 0.0, 0.4081], ["N", 0.1667, 0.3333, 0.4081], ["N", 0.3333, 0.6667, 0.4081], ["N", 0.3333, 0.1667, 0.4081], ["N", 0.5, 0.5, 0.4081], ["N", 0.6667, 0.8333, 0.4081], ["N", 0.5, 0.0, 0.4081], ["N", 0.6667, 0.3333, 0.4081], ["N", 0.8333, 0.6667, 0.4081], ["N", 0.8333, 0.1667, 0.4081], ["Ga", 0.0, 0.5, 0.3674], ["Ga", 0.1667, 0.8333, 0.3674], ["Ga", 0.0, 0.0, 0.3674], ["Ga", 0.1667, 0.3333, 0.3674], ["Ga", 0.3333, 0.6667, 0.3674], ["Ga", 0.3333, 0.1667, 0.3674], ["Ga", 0.5, 0.5, 0.3674], ["Ga", 0.6667, 0.8333, 0.3674], ["Ga", 0.5, 0.0, 0.3674], ["Ga", 0.6667, 0.3333, 0.3674], ["Ga", 0.8333, 0.6667, 0.3674], ["Ga", 0.8333, 0.1667, 0.3674], ["N", 0.1667, 0.6667, 0.3541], ["N", 0.3333, 1.0, 0.3541], ["N", 0.1667, 0.1667, 0.3541], ["N", 0.3333, 0.5, 0.3541], ["N", 0.5, 0.8333, 0.3541], ["N", 0.5, 0.3333, 0.3541], ["N", 0.6667, 0.6667, 0.3541], ["N", 0.8333, 1.0, 0.3541], ["N", 0.6667, 0.1667, 0.3541], ["N", 0.8333, 0.5, 0.3541], ["N", 0.0, 0.8333, 0.3541], ["N", 1.0, 0.3333, 0.3541], ["H", 0.3333, 1.0, 0.3329], ["H", 0.1667, 0.1667, 0.3329], ["H", 0.3333, 0.5, 0.3329], ["H", 0.5, 0.8333, 0.3329], ["H", 0.6667, 0.6667, 0.3329], ["H", 0.6667, 0.1667, 0.3329], ["H", 0.8333, 0.5, 0.3329], ["H", 0.0, 0.8333, 0.3329], ["H", 1.0, 0.3333, 0.3329], ["Ga", 0.9948, 0.505, 0.9981], ["Ga", 0.1673, 0.8325, 0.0002], ["Ga", 0.0024, 0.9978, 0.9997], ["Ga", 0.1647, 0.3332, 0.9994], ["Ga", 0.335, 0.6686, 0.9994], ["Ga", 0.3337, 0.1654, 0.0013], ["Ga", 0.4973, 0.4983, 0.0029], ["Ga", 0.6674, 0.8367, 0.0015], ["Ga", 0.5011, 0.9994, 0.9987], ["Ga", 0.6662, 0.3312, 0.0015], ["Ga", 0.8265, 0.6631, 0.0011], ["Ga", 0.8315, 0.1664, 0.9993], ["N", 0.1664, 0.6653, 0.0125], ["N", 0.3359, 0.9998, 0.0133], ["N", 0.1644, 0.1652, 0.0134], ["N", 0.3307, 0.4999, 0.0135], ["N", 0.5006, 0.8348, 0.0139], ["N", 0.5008, 0.3332, 0.0143], ["N", 0.6627, 0.6679, 0.014], ["N", 0.8376, 0.0013, 0.013], ["N", 0.6654, 0.1641, 0.0136], ["N", 0.8296, 0.5, 0.0144], ["N", 0.9969, 0.8295, 0.0129], ["N", 0.9986, 0.337, 0.0114], ["Ga", 0.1665, 0.666, 0.0533], ["Ga", 0.3345, 0.0, 0.0538], ["Ga", 0.1661, 0.1666, 0.0539], ["Ga", 0.3323, 0.5002, 0.054], ["Ga", 0.4997, 0.8338, 0.054], ["Ga", 0.5005, 0.333, 0.0546], ["Ga", 0.6664, 0.6671, 0.0546], ["Ga", 0.8345, 0.0007, 0.0538], ["Ga", 0.6661, 0.1656, 0.0539], ["Ga", 0.8333, 0.4999, 0.0543], ["Ga", 0.9997, 0.833, 0.0538], ["Ga", 0.9998, 0.3343, 0.0529], ["N", 0.0, 0.5, 0.0673], ["N", 0.1667, 0.8333, 0.0673], ["N", 0.0, 0.0, 0.0673], ["N", 0.1667, 0.3333, 0.0673], ["N", 0.3333, 0.6667, 0.0673], ["N", 0.3333, 0.1667, 0.0673], ["N", 0.5, 0.5, 0.0673], ["N", 0.6667, 0.8333, 0.0673], ["N", 0.5, 0.0, 0.0673], ["N", 0.6667, 0.3333, 0.0673], ["N", 0.8333, 0.6667, 0.0673], ["N", 0.8333, 0.1667, 0.0673], ["Ga", 0.0, 0.5, 0.108], ["Ga", 0.1667, 0.8333, 0.108], ["Ga", 0.0, 0.0, 0.108], ["Ga", 0.1667, 0.3333, 0.108], ["Ga", 0.3333, 0.6667, 0.108], ["Ga", 0.3333, 0.1667, 0.108], ["Ga", 0.5, 0.5, 0.108], ["Ga", 0.6667, 0.8333, 0.108], ["Ga", 0.5, 0.0, 0.108], ["Ga", 0.6667, 0.3333, 0.108], ["Ga", 0.8333, 0.6667, 0.108], ["Ga", 0.8333, 0.1667, 0.108], ["N", 0.1667, 0.6667, 0.1213], ["N", 0.3333, 1.0, 0.1213], ["N", 0.1667, 0.1667, 0.1213], ["N", 0.3333, 0.5, 0.1213], ["N", 0.5, 0.8333, 0.1213], ["N", 0.5, 0.3333, 0.1213], ["N", 0.6667, 0.6667, 0.1213], ["N", 0.8333, 1.0, 0.1213], ["N", 0.6667, 0.1667, 0.1213], ["N", 0.8333, 0.5, 0.1213], ["N", 0.0, 0.8333, 0.1213], ["N", 1.0, 0.3333, 0.1213], ["Ga", 0.1667, 0.6667, 0.162], ["Ga", 0.3333, 1.0, 0.162], ["Ga", 0.1667, 0.1667, 0.162], ["Ga", 0.3333, 0.5, 0.162], ["Ga", 0.5, 0.8333, 0.162], ["Ga", 0.5, 0.3333, 0.162], ["Ga", 0.6667, 0.6667, 0.162], ["Ga", 0.8333, 1.0, 0.162], ["Ga", 0.6667, 0.1667, 0.162], ["Ga", 0.8333, 0.5, 0.162], ["Ga", 0.0, 0.8333, 0.162], ["Ga", 1.0, 0.3333, 0.162], ["N", 0.0, 0.5, 0.1753], ["N", 0.1667, 0.8333, 0.1753], ["N", 0.0, 0.0, 0.1753], ["N", 0.1667, 0.3333, 0.1753], ["N", 0.3333, 0.6667, 0.1753], ["N", 0.3333, 0.1667, 0.1753], ["N", 0.5, 0.5, 0.1753], ["N", 0.6667, 0.8333, 0.1753], ["N", 0.5, 0.0, 0.1753], ["N", 0.6667, 0.3333, 0.1753], ["N", 0.8333, 0.6667, 0.1753], ["N", 0.8333, 0.1667, 0.1753], ["Ga", 0.0, 0.5, 0.216], ["Ga", 0.1667, 0.8333, 0.216], ["Ga", 0.0, 0.0, 0.216], ["Ga", 0.1667, 0.3333, 0.216], ["Ga", 0.3333, 0.6667, 0.216], ["Ga", 0.3333, 0.1667, 0.216], ["Ga", 0.5, 0.5, 0.216], ["Ga", 0.6667, 0.8333, 0.216], ["Ga", 0.5, 0.0, 0.216], ["Ga", 0.6667, 0.3333, 0.216], ["Ga", 0.8333, 0.6667, 0.216], ["Ga", 0.8333, 0.1667, 0.216], ["N", 0.1667, 0.6667, 0.2293], ["N", 0.3333, 1.0, 0.2293], ["N", 0.1667, 0.1667, 0.2293], ["N", 0.3333, 0.5, 0.2293], ["N", 0.5, 0.8333, 0.2293], ["N", 0.5, 0.3333, 0.2293], ["N", 0.6667, 0.6667, 0.2293], ["N", 0.8333, 1.0, 0.2293], ["N", 0.6667, 0.1667, 0.2293], ["N", 0.8333, 0.5, 0.2293], ["N", 0.0, 0.8333, 0.2293], ["N", 1.0, 0.3333, 0.2293], ["H", 0.3333, 1.0, 0.2505], ["H", 0.1667, 0.1667, 0.2505], ["H", 0.3333, 0.5, 0.2505], ["H", 0.5, 0.8333, 0.2505], ["H", 0.6667, 0.6667, 0.2505], ["H", 0.6667, 0.1667, 0.2505], ["H", 0.8333, 0.5, 0.2505], ["H", 0.0, 0.8333, 0.2505], ["H", 1.0, 0.3333, 0.2505], ["Ge", 0.3266, 0.3223, 0.9492], ["Ge", 0.2121, 0.173, 0.8025], ["O", 0.8966, 0.5436, 0.7851], ["O", 0.2231, 0.6542, 0.6638], ["O", 0.8204, 0.1435, 0.9616], ["O", 0.7301, 0.2461, 0.6628], ["O", 0.5251, 0.1713, 0.8245], ["O", 0.8428, 0.576, 0.7213], ["O", 0.671, 0.8444, 0.9621], ["O", 0.6845, 0.9664, 0.6651], ["Ge", 0.7648, 0.1396, 0.7719], ["Ge", 0.8997, 0.7828, 0.8894], ["O", 0.8958, 0.8269, 0.7516], ["O", 0.5264, 0.9908, 0.9602], ["O", 0.0969, 0.2349, 0.8055], ["O", 0.4247, 0.9308, 0.7086], ["O", 0.6705, 0.8091, 0.784], ["O", 0.1832, 0.8578, 0.963], ["O", 0.6681, 0.6887, 0.7096], ["Ge", 0.8478, 0.9122, 0.7763], ["O", 0.6701, 0.8235, 0.619], ["Ge", 0.8042, 0.1368, 0.6551], ["O", 0.5328, 0.3885, 0.8627], ["O", 0.9739, 0.2047, 0.8587], ["O", 0.6424, 0.5617, 0.7589], ["O", 0.5471, 0.6953, 0.6696], ["Ge", 0.9863, 0.4489, 0.7815], ["O", 0.8105, 0.6416, 0.6208], ["O", 0.0002, 0.7258, 0.8273], ["Sc", 0.6816, 0.1773, 0.9332], ["Ge", 0.509, 0.8277, 0.9467], ["O", 0.3648, 0.6704, 0.6203], ["O", 0.1759, 0.3235, 0.6224], ["O", 0.4349, 0.553, 0.7969], ["O", 0.6872, 0.3259, 0.9634], ["O", 0.9695, 0.5458, 0.9621], ["Ge", 0.5192, 0.6954, 0.6336], ["O", 0.7763, 0.4224, 0.8372], ["O", 0.5211, 0.5293, 0.6221], ["O", 0.3516, 0.133, 0.7214], ["Ge", 0.8113, 0.48, 0.9443], ["O", 0.1937, 0.0259, 0.8207], ["O", 0.6353, 0.3433, 0.622], ["O", 0.8526, 0.1629, 0.6211], ["O", 0.1889, 0.9066, 0.6807], ["Sc", 0.8442, 0.0066, 0.9396], ["O", 0.7735, 0.631, 0.9632], ["O", 0.0962, 0.1563, 0.7211], ["Ge", 0.6983, 0.8489, 0.689], ["O", 0.5302, 0.188, 0.911], ["O", 0.5325, 0.6686, 0.8658], ["O", 0.146, 0.8044, 0.6233], ["Ge", 0.6632, 0.5091, 0.6363], ["O", 0.3246, 0.1145, 0.87], ["O", 0.4845, 0.479, 0.9632], ["O", 0.9837, 0.7702, 0.9194], ["O", 0.1848, 0.3321, 0.9612], ["Sc", 0.0421, 0.8808, 0.6523], ["Ge", 0.5254, 0.9125, 0.7345], ["Ge", 0.6271, 0.5977, 0.9407], ["O", 0.0147, 0.4988, 0.6213], ["O", 0.8156, 0.3787, 0.9155], ["Ge", 0.0272, 0.8945, 0.8309], ["O", 0.928, 0.933, 0.8084], ["O", 0.1463, 0.5184, 0.766], ["O", 0.4568, 0.1591, 0.6715], ["Ge", 0.4338, 0.2291, 0.8451], ["O", 0.6994, 0.6039, 0.8162], ["O", 0.2396, 0.44, 0.8484], ["Sc", 0.4685, 0.5064, 0.6956], ["O", 0.754, 0.1482, 0.8088], ["O", 0.9654, 0.6495, 0.664], ["O", 0.5246, 0.0456, 0.6225], ["O", 0.5423, 0.6643, 0.9218], ["O", 0.7915, 0.8425, 0.9059], ["O", 0.0087, 0.9635, 0.6208], ["Ge", 0.8447, 0.5778, 0.817], ["Ge", 0.3641, 0.1617, 0.9052], ["O", 0.2318, 0.1468, 0.7683], ["Ge", 0.0163, 0.0984, 0.6891], ["Ge", 0.1744, 0.5556, 0.6934], ["Ge", 0.7029, 0.2391, 0.8302], ["O", 0.8176, 0.1219, 0.91], ["O", 0.9472, 0.2006, 0.6782], ["Ge", 0.7739, 0.6699, 0.735], ["O", 0.9983, 0.4099, 0.8172], ["O", 0.3393, 0.1847, 0.9637], ["Ge", 0.0809, 0.3284, 0.8337], ["O", 0.1998, 0.0323, 0.9167], ["O", 0.3581, 0.3168, 0.914], ["Sc", 0.3305, 0.5576, 0.756], ["O", 0.0041, 0.46, 0.7004], ["O", 0.8614, 0.3115, 0.761], ["O", 0.8201, 0.6225, 0.8735], ["O", 0.3638, 0.6903, 0.9617], ["Ge", 0.5666, 0.1845, 0.6441], ["O", 0.5988, 0.0567, 0.7576], ["O", 0.7245, 0.212, 0.8655], ["O", 0.7023, 0.941, 0.8644], ["Ge", 0.6102, 0.6314, 0.7885], ["Ge", 0.3466, 0.0225, 0.6946], ["Sc", 0.7138, 0.4218, 0.8832], ["Ge", 0.809, 0.1136, 0.8737], ["Ge", 0.0982, 0.9098, 0.941], ["O", 0.89, 0.915, 0.6851], ["Ge", 0.6177, 0.7994, 0.8899], ["O", 0.3645, 0.2974, 0.8205], ["O", 0.676, 0.9245, 0.7195], ["O", 0.4317, 0.7561, 0.7518], ["Sc", 0.4359, 0.5069, 0.8421], ["O", 0.3442, 0.192, 0.6227], ["O", 0.6839, 0.5022, 0.921], ["Ge", 0.2653, 0.2141, 0.7345], ["O", 0.874, 0.0714, 0.765], ["O", 0.3495, 0.377, 0.6688], ["O", 0.9969, 0.9768, 0.9593], ["O", 0.656, 0.4846, 0.6717], ["Ge", 0.0908, 0.6464, 0.6415], ["O", 0.3699, 0.3964, 0.7339], ["O", 0.3116, 0.5624, 0.7103], ["O", 0.1409, 0.1098, 0.6649], ["Ge", 0.2549, 0.2548, 0.6428], ["O", 0.9977, 0.9171, 0.8657], ["O", 0.5523, 0.8889, 0.9122], ["Sc", 0.8415, 0.4851, 0.6875]]}, "definitions": "The barrier for holes is the channel's valence edge less the insulator's, and that for electrons is the insulator's conduction edge less the channel's. By our own rule, the glass's valence edge passes over one filled level for every 20 anions, which in oxides usually puts it 0.2 to 0.7 eV under the highest, and with nitrogen can put it further. Its conduction edge passes over up to as many empty levels that are spread over fewer than ten atoms.", "run_times": ["r²SCAN and HSE06 on the channel's crystal (4 atoms): 11 s on 16 vCPUs (Intel Xeon).", "melt, quench and vibrations of the glass with PET-MAD, 6 runs (116 atoms): 2,376 to 3,223 s each on 4 vCPUs (AMD EPYC).", "r²SCAN relaxation of the glass in the DFT code, 6 runs (116 atoms): 226 to 711 s each on 16 vCPUs (AMD EPYC, Intel Xeon).", "levels of the glass in the DFT code, once with HSE06 and twice with dielectric-dependent PBE0, 6 runs (116 atoms): 438 to 780 s each on 16 vCPUs (AMD EPYC).", "melt and quench of the insulator on the channel with PET-MAD, 10 runs (293 atoms): 1,274 to 1,779 s each on 16 vCPUs (AMD EPYC).", "r²SCAN relaxation of the stack in the DFT code, 10 runs (383 atoms): 318 to 1,146 s each on 16 vCPUs (AMD EPYC)."]}